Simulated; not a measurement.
{"formula": "Sm3FeAlS7", "space_group": "P6_3", "property": "surface energy and band edges", "of": {"face": "(1 0 -1 1)", "terminations": ["S, with S at 0.68 Å and Sm at 0.85 Å beneath it as cut", "2 S, with Sm at 0.35 Å beneath it as cut"]}, "method": {"name": "r²SCAN on a slab", "program": "our DFT code"}, "notes": ["The cut parts a slightly buckled plane of atoms, and a face that ends in the whole plane can have very different values.", "The slab's two sides differ, so its energy and stress are their means, and any pair of numbers is in the order of the terminations.", "The slab is bare and stoichiometric. A learned potential (PET-OMat) chose its cut and starting positions, from which r²SCAN relaxed it, with its middle held.", "The remaining notes are on the crystal's structure and ground state.", "Sm is calculated as trivalent, with its 4f electrons held in the core, so their moment and levels are left out. Its PAW file is pslibrary's, regenerated with an added f projector that was set by agreement with VASP.", "Sm's empty 4f level may really lie below the conduction band, and narrow the gap.", "r²SCAN can choose the wrong magnetic order, or give one to a crystal that really has none."], "caution": "Some of these results are doubtful; see the notes after them.", "structure": {"cell": {"a": 9.79, "c": 6.169}, "sites": [["Sm", "6c", 0.1528, 0.377, 0], ["Fe", "2a", 0, 0, 0.3202], ["Al", "2b", "1/3", "2/3", 0.4231], ["S", "2b", "1/3", "2/3", 0.784], ["S", "6c", 0.0935, 0.5714, 0.2738], ["S", "6c", 0.0985, 0.2347, 0.5797]], "relaxed_in": "r²SCAN", "starting_structure": "a calculated one from the Materials Project", "slab": {"atoms": 120, "thickness_A": 24.9, "surface_cell": {"a": 9.8, "b": 11.53, "gamma": 114.6}}}, "values": {"mean_surface_energy_J_per_m2": null, "ionisation_energy_eV": null, "electron_affinity_eV": null}, "ground_state": {"method": "r²SCAN", "program": "our DFT code", "energy_above_hull_meV_per_atom": 3, "magnetic_order_without_4f_moments": "antiferromagnetic"}, "notes_on_the_results": {"notes": ["The slab, or the cell that it's set against, may not have kept the crystal's state of spins and orbitals, since the slab has under a quarter of that cell's gap. So its figures are unreliable, and none is given as a value.", "The cut breaks 10.7 Sm–S (2.79 to 3.06 Å), 2.9 Fe–S (2.52 to 2.57 Å) and 1.0 Al–S (2.23 Å) bonds per nm², besides 1.0 Sm–Fe (3.36 Å) contacts, for the two new faces together.", "The remaining notes are on the crystal's structure and ground state.", "A distortion to a lower symmetry strains the crystal by up to 0.5% and shifts atoms by up to 0.04 Å, which is averaged out in the structure that is given.", "Without a U, the gap in r²SCAN of a compound with moments on an open d shell can be several times too narrow."], "on_the_method": {"known_error": "None applies, since it gives no value."}}, "run_times": {"this_property": ["The learned potential PET-OMat, first guess at the structure, which DFT may not use (24 atoms): 11 s on 4 vCPUs (AMD EPYC).", "The learned potential PET-OMat, screening and relaxations of candidate slabs, 4 runs: from 99 s (at most 96 atoms, 1 face) to 9.2 min (at most 96 atoms, 13 faces) on 16 vCPUs (AMD EPYC), summing to 18 min.", "Our DFT code, r²SCAN relaxation in a fixed cell, 7 runs (spin-polarised, cell with vacuum): from 1.9 min (48 atoms, 12 k-points, 5 steps) to 12 min (72 atoms, 9 k-points, 14 steps) on 16 vCPUs (AMD EPYC), summing to 37 min.", "Our DFT code, r²SCAN relaxation in a fixed cell (120 atoms, 16 k-points, spin-polarised, cell with vacuum, 8 steps): 13 min on 32 vCPUs (AMD EPYC).", "Our DFT code, r²SCAN single point, 19 runs (spin-polarised): from 36 s (24 atoms, 54 k-points) to 19 min (72 atoms, 36 k-points, cell with vacuum) on 16 vCPUs (AMD EPYC), summing to 2.0 h.", "Our DFT code, r²SCAN single point, 3 runs (120 atoms, 30 k-points, spin-polarised, cell with vacuum): 16 to 20 min each on 32 vCPUs (AMD EPYC), summing to 53 min.", "Our DFT code, r²SCAN single point with band energies, 3 runs (spin-polarised): from 24 s (24 atoms, 20 k-points, bands at 1 k-point) to 4.9 min (72 atoms, 15 k-points, bands at 17 k-points, cell with vacuum) on 16 vCPUs (AMD EPYC), summing to 6.0 min.", "Our DFT code, r²SCAN single point with band energies (120 atoms, 30 k-points, bands at 14 k-points, spin-polarised, cell with vacuum): 17 min on 32 vCPUs (AMD EPYC).", "Our DFT code, HSE06 single point with band energies (24 atoms, 20 k-points, bands at 2 k-points, spin-polarised): 32 min on 16 vCPUs (AMD EPYC).", "Our DFT code, HSE06 single point, with its SCF unconverged, 2 runs (48 atoms, 6 k-points, spin-polarised, cell with vacuum): 11 to 25 min each on 16 vCPUs (AMD EPYC).", "Our DFT code, HSE06 single point, unfinished, 2 runs (spin-polarised, cell with vacuum): 5.0 h (48 atoms, 9 k-points) and 5.0 h (72 atoms, 6 k-points) on 32 vCPUs (AMD EPYC).", "Together these used 432 vCPU-hours.", "These runs were for 5 cuts of its faces together."]}}